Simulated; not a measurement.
{"title": "A matched pair for the selective deposition of Mo: MoO₂Br₂, with SiMe₃(NMe₂) as the inhibitor, on TiN(100) and on Al₂O₃", "precursor": "MoO₂Br₂ [dibromodioxomolybdenum]", "inhibitor": "SiMe₃(NMe₂) [(dimethylamino)trimethylsilane]", "co-reactant": "H₂ [hydrogen]", "series": ["Selective deposition: each precursor, after SiMe₃(NMe₂) [(dimethylamino)trimethylsilane], on two surfaces. The first is bare TiN(100), and the second is amorphous Al₂O₃ with 7.2 OH per nm²", "Selective deposition: MoO₂Br₂ [dibromodioxomolybdenum], after each inhibitor, on two surfaces. The first is bare TiN(100), and the second is amorphous Al₂O₃ with 7.2 OH per nm²"], "method": "Plane-wave PAW DFT, on periodic slabs. Learned potentials quenched any glass and proposed the poses and paths, and r²SCAN+rVV10 refined the lowest, so it gives the structures, bond lengths and charges. The other functionals' energies are single points on those structures, with hybrids only where the slab has a gap. A lower pose or path may exist, and only a few sorts of first reaction were searched. On a layer those were up to three sorts at what is left of the surface, and one attack on the inhibitor.", "known_errors": "Such calculations failed our test of whether they predict a measured selectivity. A kinetic rule, which we fixed beforehand, turned their energies into a call of growth on one surface, on the other, or with no selectivity. It was right for 22 of 50 published cases (44%), where always saying “no selectivity” is right for 25. Of the 25 selective cases it got 6 and had 3 backwards, and it called 9 of the other 25 selective. Where all the functionals agreed it was right for 19 of 38. On 24 further cases it got 11, as does that same guess. This tests the slabs, the energies and that rule together, and says nothing of any one energy's accuracy. The simpler comparisons of rates that are given here weren't tested themselves, and neither they nor the methods' agreement should be read as a forecast of whether or where a film grows. Each surface is one small, ideal patch, which is taken to stay as it is. A rate is that of the most reactive site that was found, however scarce, so a face with few such sites can seem as reactive as one with many. Steps, grain boundaries, dirt, later reactions, the precursor's decomposition in the gas and the growth of nuclei are left out, so a ratio of first steps' rates isn't a film's selectivity. This method's transition states missed our check against measurements: r²SCAN+rVV10 put 18 of 19, mostly of small molecules on silicon and metals, lower against the gas than experiments do, and was off by 0.38 eV on average (76% of their mean size, or 3.7 decades in a rate at 250 °C), and rev-vdW-DF2 by 0.30 eV (59%). A second check judged r²SCAN+rVV10's mean errors by pass marks that we fixed beforehand. Its measurements are mostly of small molecules, and its desorptions mostly of weakly bound ones, near 200 K. The 55 free-energy barriers to desorption from metals were 22% off, mostly too high, which passes, but is no better than guessing one value for all (rev-vdW-DF2 was 30% off, mostly too low, and misses). Without Au and Ag r²SCAN+rVV10's error is 32%, which would miss. The 31 on bare oxides and graphite were 18% off, which passes (rev-vdW-DF2 was 29% off, and misses). The 20 prefactors of desorption were 1.5 decades off, mostly too high, which only just passes, but is no better than guessing one value for all. The 16 free-energy barriers to a first reaction on metals were 26% off, mostly too low, which misses (rev-vdW-DF2 was 26% off, mostly too low, and misses). The 14 free-energy barriers to a layer's decomposition on metals were 51% off, mostly too high, which misses, and is no better than guessing one value for all (rev-vdW-DF2 was 50% off, and misses). The worst was four times too high, in a perfect layer that left its fragments no free site, and 3 more layers gave no value. The 10 chances that a precursor reacts at a collision were 4.2 decades off, too high in 8, which misses, and is no better than guessing one value for all (rev-vdW-DF2 was 4.0 decades off, too high in 8, and misses). About half of those references are our estimates from the dose that saturates a face, whereas the calculation is for its best site. The 12 chances that H₂ or CH₄ reacts at a collision with a metal were 1.6 decades off, too high in 12, which passes (rev-vdW-DF2 was 1.0 decades off, too high in 10, and passes). The 43 full layers' densities were 27% off, which misses. On metals the outcome was right for 42 of 43 molecules that react on heating, and 18 of 27 that leave whole, which misses. Another 5 of its slowest cases hadn't ended. No rate was checked for a precursor of Mo, Ru or Hf, on a native oxide, or for any precursor on a layer. The Al₂O₃ slab isn't in its lowest form. The values here count from the slab as it was prepared, unless they say otherwise.", "definitions": "Energies are electronic ones, in eV, with no zero-point term. A binding energy, a top and a reaction energy count from the surface and the molecule apart, and are negative where they lie lower. A reaction's top is its highest saddle, or what stands in for one, and its products may lie higher still. Its barrier is that top above the whole molecule's bound state, as it's given. No barrier was searched between that state and the gas or a path's start, so the desorption barrier is taken as the binding's size. A reaction's values are those of the site where its path was followed, and its product may lie lower at another. A table of the fastest reaction's rates takes each method's own fastest at each temperature. But on a layer each reaction's way in from the gas was followed too, and gives the top where it's the harder step. A layer's loss counts from the intact layer, with any co-reactant apart. It's that of one of the better-held molecules, so a weaker one may go sooner, and the last ones later. A method that has no value for it is given r²SCAN+rVV10's in the fates. Those and the uptakes are a freshly dosed layer's, before any co-reactant. A star marks what is bound to the surface, and ·H a molecule or ligand that has taken up a hydrogen.", "rates": {"about": "Rates are by transition-state theory, from each named method's energies on r²SCAN+rVV10's structures, with a value for each temperature. The spread is the range of the methods' logarithms. rev-vdW-DF2 and optB88-vdW are close kin, so their agreement shows little. Gases are ideal, with their translation, rigid rotation, symmetry number and spin. Calculated vibrations are r²SCAN+rVV10's harmonic ones, of the whole molecule and of the surface's light atoms that it engages. A small imaginary one counts as real, and any under 50 cm⁻¹ is raised to that. Vibrations from the clean face are r²SCAN+rVV10's harmonic ones for the same sort of state without the inhibitor, so they leave out any entropy that crowding takes. Estimated vibrations come from a rule of ours, which turns a gas's rigid motions into soft vibrations and is fitted to calculated ones, so their prefactors are only typical ones. On 919 calculated states, most of them outside that fit, it misses the free energy's thermal part by 12% on average (about 13-fold in a rate at 280 °C), and by far more with bulky ligands, so it's shifted to match a like calculated state where there is one. Every site is taken to cover 0.2 nm², to match the calculated one, to ignore its neighbours and to trap each molecule that strikes it while it's empty. Desorption follows from that by detailed balance. “At once” marks a constant over kT/h, about 10¹³ s⁻¹, where this theory fails and no spread is given. A reaction's rate is how fast an unreacted site is converted for good, if that were its only reaction. A product can fall back until its by-product leaves, or until a further step uses it up, which is assumed to take a second. Only the time that a site spends unreacted is counted, so a rate can exceed that step's. A layer's group that leaves as a molecule counts as lost only once it's in the gas. An H atom that splits off an arriving molecule on a metal is assumed not to return. The rate includes the wait for a molecule, so it can't exceed the collisions, and methods that all reach that limit may still differ on the barrier. Tunnelling, other conformers and a weakly bound molecule's free gliding are left out, so the spread isn't the whole error. These are single steps on an ideal face, and not rates of growth.", "celsius": [250, 400, 550], "pressures_Pa": {"precursor": 10, "inhibitor": 100, "co-reactant": 100}}, "surfaces": {"TiN(100)": {"is": "bare TiN(100)", "work_function_eV": {"r²SCAN+rVV10": 2.79}}, "Al₂O₃": {"is": "amorphous Al₂O₃ with 7.2 OH per nm²", "note": "This is one patch of 1.1 nm² of one glass, whose sites differ from each other and from other patches'.", "slab's_band_edges_from_the_vacuum_eV": {"r²SCAN+rVV10": {"highest_filled": -6.72, "lowest_empty": -2.14}, "HSE06-D3(BJ)": {"highest_filled": -7.6, "lowest_empty": -1.92}}}}, "precursor_on_the_clean_surfaces": {"TiN(100)": {"whole_molecule": {"held_by": "2 bonds between its O and the face's Ti, 1 bond between its Mo and the face's N and 2 bonds between its Br and the face's Ti", "shortest_distances_Å": {"its O to the face's Ti": 1.9, "its Mo to the face's N": 2.03, "its Br to the face's Ti": 2.62}, "its_most_stretched_bond": "Mo–Br, by 12%", "bader_charge_of_the_bound_molecule_e": -1.55, "binding_energy_eV": {"r²SCAN+rVV10": -4.87, "rev-vdW-DF2": -4.15, "optB88-vdW": -4.35, "spread": "0.72 eV (15%)"}, "vibrations": "calculated", "desorption": {"log10_prefactor_per_second_at_400_C": 18.5, "log10_rate_constant_per_second": {"r²SCAN+rVV10": [-27.2, -17.0, -10.6], "rev-vdW-DF2": [-20.3, -11.6, -6.2], "optB88-vdW": [-22.2, -13.1, -7.4], "spread": [6.9, 5.4, 4.4]}}}, "fastest_reaction_by_r²SCAN+rVV10_at_400_C": {"equation": "MoO₂Br₂ → MoO₂Br* + Br*", "doubts": ["Some of these results are doubtful; see the notes after them."], "sort": "scission of its Mo–Br bond", "lengths_at_its_top_Å": {"Mo–Br, parting": 4.06}, "bader_charge_of_the_gas's_atoms_at_its_end_e": -1.63, "barrier_eV": {"r²SCAN+rVV10": 0.67, "rev-vdW-DF2": 0.67, "optB88-vdW": 0.64, "spread": "0.03 eV (4%)"}, "reaction_energy_eV": {"r²SCAN+rVV10": -4.33, "rev-vdW-DF2": -3.59, "optB88-vdW": -3.83, "spread": "0.74 eV (17%)"}, "vibrations": "calculated", "log10_prefactor_per_second_at_400_C": 12.6, "notes_on_the_results": {"doubts": ["By r²SCAN+rVV10 at 400 °C its product mostly falls back, so its rate rests on the assumed further step, and would be higher if that is quicker."]}}, "log10_rate_of_the_fastest_reaction_per_site_per_second": {"r²SCAN+rVV10": [-4.6, -3.5, -2.7], "rev-vdW-DF2": [-4.9, -3.7, -2.9], "optB88-vdW": [-4.5, -3.4, -2.7], "spread": [0.4, 0.3, 0.2]}}, "Al₂O₃": {"cell": "1.11 nm², 111 atoms before the gas, 1×1 k-points and 540 eV", "doubts": ["Some of these results are doubtful; see the notes after them."], "whole_molecule": {"held_by": "1 bond between its Mo and the face's O and 2 hydrogen bonds between its Br and the face's H", "shortest_distances_Å": {"its Mo to the face's O": 2.11, "its Br to the face's H": 2.46}, "its_most_stretched_bond": "Mo–Br, by 6%", "bader_charge_of_the_bound_molecule_e": -0.18, "binding_energy_eV": {"r²SCAN+rVV10": -1.74, "rev-vdW-DF2": -1.42, "optB88-vdW": -1.64, "HSE06-D3(BJ)": -1.93, "ωB97M-V": -1.8, "spread": "0.51 eV (29%)"}, "vibrations": "calculated", "desorption": {"log10_prefactor_per_second_at_400_C": 18.1, "log10_rate_constant_per_second": {"r²SCAN+rVV10": [3.0, 6.4, 8.5], "rev-vdW-DF2": [6.0, 8.8, 10.4], "optB88-vdW": [3.9, 7.1, 9.1], "HSE06-D3(BJ)": [1.1, 4.9, 7.3], "ωB97M-V": [2.4, 5.9, 8.1], "spread": [4.9, 3.9, 3.1]}}}, "fastest_reaction_by_r²SCAN+rVV10_at_400_C": {"equation": "O–H* + MoO₂Br₂ → O–MoO₂Br* + HBr", "sort": "exchange of its Br with the face's O–H", "lengths_at_its_top_Å": {"O–H, parting": 1.2, "H–Br, forming": 1.72, "Mo–O, forming": 1.9}, "barrier_eV": {"r²SCAN+rVV10": 0.71, "rev-vdW-DF2": 0.66, "optB88-vdW": 0.69, "HSE06-D3(BJ)": 0.77, "ωB97M-V": 0.87, "spread": "0.21 eV (30%)"}, "reaction_energy_with_the_by_product_in_the_gas_eV": {"r²SCAN+rVV10": -0.97, "rev-vdW-DF2": -0.8, "optB88-vdW": -0.93, "HSE06-D3(BJ)": -1.08, "ωB97M-V": -1.01, "spread": "0.28 eV (29%)"}, "desorption_barrier_of_the_by_product_eV": {"r²SCAN+rVV10": 0.5, "rev-vdW-DF2": 0.45, "optB88-vdW": 0.53, "HSE06-D3(BJ)": 0.56, "ωB97M-V": 0.48, "spread": "0.11 eV (22%)"}, "vibrations": "calculated", "log10_prefactor_per_second_at_400_C": 13.4}, "log10_rate_of_the_fastest_reaction_per_site_per_second": {"r²SCAN+rVV10": [4.1, 4.1, 4.0], "rev-vdW-DF2": [4.1, 4.0, 3.5], "optB88-vdW": [4.1, 4.1, 4.0], "HSE06-D3(BJ)": [4.1, 4.1, 4.0], "ωB97M-V": [4.1, 4.1, 4.0], "spread": [0.0, 0.1, 0.5]}, "other_reactions": [{"equation": "O–H* + MoO₂Br₂ → O–MoOBr₂(OH)*", "notes_on_the_results": {"doubts": ["At 400 °C its product mostly falls back."]}}, {"equation": "MoO₂Br₂ → MoO₂Br* + Br*", "doubts": ["Some of these results are doubtful; see the notes after them."], "notes_on_the_results": {"doubts": ["At 400 °C its product mostly falls back.", "Its reaction energy is that of a lower form of the product, to which no way was calculated."]}}], "notes_on_the_results": {"doubts": ["One of the face's protons moved to, or well towards, another atom under the bound molecule. The binding includes that, and no barrier to it was searched for.", "D3's coefficients for Mo switch near these structures, by a step of about 0.10 eV for each such atom, so HSE06-D3(BJ)'s values are less sure."]}}}, "inhibitor_on_the_clean_surfaces": {"TiN(100)": {"whole_molecule": {"held_by": "1 bond between its N and the face's Ti", "shortest_distances_Å": {"its N to the face's Ti": 2.53}, "its_most_stretched_bond": "Si–N, by 3%", "bader_charge_of_the_bound_molecule_e": -0.07, "binding_energy_eV": {"r²SCAN+rVV10": -1.21, "rev-vdW-DF2": -0.98, "optB88-vdW": -1.16, "spread": "0.23 eV (19%)"}, "vibrations": "calculated", "desorption": {"log10_prefactor_per_second_at_400_C": 19.1, "log10_rate_constant_per_second": {"r²SCAN+rVV10": [8.7, 11.0, 12.5], "rev-vdW-DF2": [10.9, 12.7, "at once"], "optB88-vdW": [9.2, 11.4, 12.8], "spread": [2.2, 1.7, null]}}}, "fastest_reaction_by_r²SCAN+rVV10_at_400_C": {"equation": "SiMe₃(NMe₂) → C₅H₁₄NSi* + H*, by C–H scission, on the face's metal atoms", "doubts": ["Some of these results are doubtful; see the notes after them."], "sort": "scission of one of its C–H bonds on the face's metal atoms", "lengths_at_its_top_Å": {"C–H, parting": 1.67}, "bader_charge_of_the_gas's_atoms_at_its_end_e": -1.1, "barrier_eV": {"r²SCAN+rVV10": 1.55, "rev-vdW-DF2": 1.55, "optB88-vdW": 1.56, "spread": "0.01 eV (1%)"}, "top_eV": {"r²SCAN+rVV10": 0.33, "rev-vdW-DF2": 0.57, "optB88-vdW": 0.41, "spread": "0.24 eV (73%)"}, "vibrations": "calculated", "log10_prefactor_per_second_at_400_C": 12.4, "notes_on_the_results": {"doubts": ["By r²SCAN+rVV10 at 400 °C its H could return within a second, so its rate holds only if that H is carried off."]}}, "log10_rate_of_the_fastest_reaction_per_site_per_second": {"r²SCAN+rVV10": [-4.5, -3.9, -3.4], "rev-vdW-DF2": [-6.7, -5.6, -4.9], "optB88-vdW": [-5.1, -4.4, -3.9], "spread": [2.2, 1.7, 1.5]}, "other_reactions": [{"equation": "SiMe₃(NMe₂) → C₅H₁₄NSi* + H*, by C–H scission, with the H going to the face's N", "notes_on_the_results": {"doubts": ["At 400 °C its product mostly falls back."]}}, {"equation": "SiMe₃(NMe₂) → SiMe₃* + NMe₂*", "r²SCAN+rVV10": {"top_eV": 0.04}, "notes_on_the_results": {"doubts": ["At 400 °C its product mostly falls back."]}}]}, "Al₂O₃": {"cell": "1.11 nm², 111 atoms before the gas, 1×1 k-points and 540 eV", "whole_molecule": {"held_by": "1 bond between its N and the face's Al", "shortest_distances_Å": {"its N to the face's Al": 2.11}, "its_most_stretched_bond": "Si–N, by 6%", "bader_charge_of_the_bound_molecule_e": 0.01, "binding_energy_eV": {"r²SCAN+rVV10": -1.18, "rev-vdW-DF2": -1.04, "optB88-vdW": -1.27, "HSE06-D3(BJ)": -1.15, "ωB97M-V": -1.3, "spread": "0.26 eV (22%)"}, "vibrations": "calculated", "desorption": {"log10_prefactor_per_second_at_400_C": 19.9, "log10_rate_constant_per_second": {"r²SCAN+rVV10": [10.2, 12.4, "at once"], "rev-vdW-DF2": [11.6, "at once", "at once"], "optB88-vdW": [9.4, 11.7, 13.2], "HSE06-D3(BJ)": [10.5, 12.6, "at once"], "ωB97M-V": [9.1, 11.5, 13.0], "spread": [2.5, null, null]}}}, "fastest_reaction_by_r²SCAN+rVV10_at_400_C": {"equation": "O–H* + SiMe₃(NMe₂) → O–SiMe₃* + HNMe₂", "doubts": ["Some of these results are doubtful; see the notes after them."], "sort": "exchange of its NMe₂ with the face's O–H", "lengths_at_its_top_Å": {"O–H, parting": 1.99, "H–N, forming": 1.04, "Si–O, forming": 2.71}, "barrier_eV": {"r²SCAN+rVV10": 0.79, "rev-vdW-DF2": 0.74, "optB88-vdW": 0.76, "HSE06-D3(BJ)": 0.78, "ωB97M-V": 0.87, "spread": "0.13 eV (16%)"}, "reaction_energy_with_the_by_product_in_the_gas_eV": {"r²SCAN+rVV10": -1.04, "rev-vdW-DF2": -0.95, "optB88-vdW": -1.1, "HSE06-D3(BJ)": -1.12, "ωB97M-V": -1.07, "spread": "0.17 eV (16%)"}, "desorption_barrier_of_the_by_product_eV": {"r²SCAN+rVV10": 0.86, "rev-vdW-DF2": 0.82, "optB88-vdW": 0.94, "HSE06-D3(BJ)": 0.86, "ωB97M-V": 0.81, "spread": "0.13 eV (15%)"}, "vibrations": "calculated", "log10_prefactor_per_second_at_400_C": 13.1, "notes_on_the_results": {"doubts": ["Its saddle is very loose, or another motion's."]}}, "log10_rate_of_the_fastest_reaction_per_site_per_second": {"r²SCAN+rVV10": [0.5, 0.0, -0.3], "rev-vdW-DF2": [-0.4, -0.7, -0.9], "optB88-vdW": [1.6, 0.9, 0.4], "HSE06-D3(BJ)": [0.3, -0.2, -0.5], "ωB97M-V": [0.9, 0.3, -0.1], "spread": [2.0, 1.6, 1.3]}, "other_reactions": [{"equation": "SiMe₃(NMe₂) → SiMe₃* + NMe₂*", "notes_on_the_results": {"doubts": ["At 400 °C its product mostly falls back."]}}]}}, "inhibitor_layers": {"TiN(100)": {"form": "a layer of SiC₅H₁₄N from SiMe₃(NMe₂), held by C–Ti and N–Ti bonds (SiMe₃(NMe₂) → SiC₅H₁₄N* + ½ H₂)", "doubts": ["Some of these results are doubtful; see the notes after them."], "molecules_in_the_cell": 4, "molecules_per_nm2": 2.2, "height_Å": 5.5, "bonds_to_the_face": {"C–Ti": {"for_each_molecule": 1.0, "mean_Å": 2.22}, "N–Ti": {"for_each_molecule": 1.0, "mean_Å": 2.41}}, "share_of_the_face_hidden_from_above": 0.92, "widest_opening_from_above_Å": 1.5, "widest_opening_with_one_missing_Å": 5.3, "energy_of_adding_the_first_eV": {"r²SCAN+rVV10": -0.99, "rev-vdW-DF2": -0.67, "optB88-vdW": -0.88, "spread": "0.32 eV (32%)"}, "notes_on_the_results": {"doubts": ["By r²SCAN+rVV10 this form wouldn't be taken up in 100 s at 100 Pa and then stay for a second, between 100 and 300 °C, so the layer may not form.", "The program warned of the cell with 1 molecule (density in vacuum).", "The program warned of the cell with 2 molecules (density in vacuum).", "The program warned of the cell with 3 molecules (density in vacuum).", "The program warned of the cell with 4 molecules (density in vacuum).", "The program warned of the cell with 5 molecules (density in vacuum).", "The program warned of the layer with a hole (density in vacuum)."]}}, "Al₂O₃": {"form": "a layer of SiC₃H₉ from SiMe₃(NMe₂), held by Si–O bonds, in place of some of the face's H (SiMe₃(NMe₂) + H* → SiC₃H₉* + C₂H₇N)", "molecules_in_the_cell": 3, "molecules_per_nm2": 2.7, "height_Å": 3.8, "bonds_to_the_face": {"Si–O": {"for_each_molecule": 1.0, "mean_Å": 1.63}}, "share_of_the_face_hidden_from_above": 0.8, "widest_opening_from_above_Å": 3.7, "widest_opening_with_one_missing_Å": 4.5, "face's_protons_left_in_the_cell": {"O–H": 5}, "energy_of_adding_the_first_eV": {"r²SCAN+rVV10": -1.11, "rev-vdW-DF2": -0.98, "optB88-vdW": -1.13, "HSE06-D3(BJ)": -1.21, "ωB97M-V": -1.12, "spread": "0.23 eV (21%)"}, "loss_by_heat": {"equation": "C₃H₉OSi* + H* → C₃H₁₀OSi", "reaction_energy_with_the_by_product_in_the_gas_eV": {"r²SCAN+rVV10": 1.61, "rev-vdW-DF2": 1.56, "optB88-vdW": 1.82, "HSE06-D3(BJ)": 1.65, "ωB97M-V": 1.65, "spread": "0.26 eV (16%)"}, "vibrations": "calculated", "log10_rate_per_molecule_per_second": {"r²SCAN+rVV10": [4.3, 7.5, 9.4], "rev-vdW-DF2": [4.7, 7.9, 9.7], "optB88-vdW": [2.3, 6.0, 8.3], "HSE06-D3(BJ)": [3.9, 7.2, 9.1], "ωB97M-V": [3.8, 7.2, 9.2], "spread": [2.4, 1.9, 1.4]}}, "loss_by_H₂": {"equation": "C₃H₉OSi* + H₂ → C₃H₁₀OSi + H*", "reaction_energy_with_the_by_product_in_the_gas_eV": {"r²SCAN+rVV10": 2.01, "rev-vdW-DF2": 1.84, "optB88-vdW": 2.13, "HSE06-D3(BJ)": 1.99, "ωB97M-V": 2.03, "spread": "0.29 eV (14%)"}, "vibrations": "calculated", "log10_rate_per_molecule_per_second": {"r²SCAN+rVV10": [-15.1, -11.0, -8.3], "rev-vdW-DF2": [-14.9, -10.7, -8.1], "optB88-vdW": [-15.8, -11.5, -8.7], "HSE06-D3(BJ)": [-14.8, -10.7, -8.1], "ωB97M-V": [-16.5, -12.0, -9.2], "spread": [1.7, 1.3, 1.1]}}}}, "precursor_on_a_full_layer": {"TiN(100)": "It wasn't calculated, since this layer isn't shown to stay at any of these temperatures, by any of the methods."}, "precursor_on_a_layer_with_one_molecule_missing": {"TiN(100)": "It wasn't calculated, since this layer isn't shown to stay at any of these temperatures, by any of the methods.", "Al₂O₃": {"note": "These take the layer as given, though r²SCAN+rVV10 doesn't show it to stay at 250 or 400 or 550 °C.", "cell": "1.11 nm², with 135 atoms in the slab and its layer, 1×1 k-points and a cutoff of 540 eV", "not_searched": ["The clean face's reaction O–H* + MoO₂Br₂ → O–MoOBr₂(OH)* wasn't searched here.", "The products of scission of its Mo–Br bond didn't keep their bonds as DFT relaxed them."], "whole_molecule": {"held_by": "bonding of its Mo to the face's O, hydrogen bonding of its O to the face's H and hydrogen bonding of its Br to the face's H", "shortest_distances_Å": {"its Br to the face's H": 2.42, "its O to the face's H": 1.71, "its Mo to the face's O": 2.13}, "height_of_its_Mo_above_the_undisturbed_layer's_highest_heavy_atom_Å": -1.7, "bader_charge_of_the_bound_molecule_e": -0.15, "binding_energy_eV": {"r²SCAN+rVV10": -1.42, "rev-vdW-DF2": -1.22, "optB88-vdW": -1.47, "HSE06-D3(BJ)": -1.61, "ωB97M-V": -1.43, "spread": "0.39 eV (27%)"}, "vibrations": "estimated", "desorption": {"log10_prefactor_per_second_at_400_C": 17.4, "log10_rate_constant_per_second": {"r²SCAN+rVV10": [3.7, 6.8, 8.7], "rev-vdW-DF2": [5.6, 8.3, 9.9], "optB88-vdW": [3.2, 6.4, 8.4], "HSE06-D3(BJ)": [1.9, 5.4, 7.5], "ωB97M-V": [3.6, 6.7, 8.6], "spread": [3.7, 2.9, 2.4]}}}, "fastest_reaction_by_r²SCAN+rVV10_at_400_C": {"equation": "O–H* + MoO₂Br₂ → O–MoO₂Br* + HBr", "sort": "exchange of its Br with the face's O–H", "lengths_at_its_top_Å": {"O–H, parting": 1.23, "H–Br, forming": 1.68, "Mo–O, forming": 1.89}, "barrier_eV": {"r²SCAN+rVV10": 0.67, "rev-vdW-DF2": 0.63, "optB88-vdW": 0.63, "HSE06-D3(BJ)": 0.68, "ωB97M-V": 0.75, "spread": "0.12 eV (18%)"}, "reaction_energy_with_the_by_product_in_the_gas_eV": {"r²SCAN+rVV10": -0.5, "rev-vdW-DF2": -0.44, "optB88-vdW": -0.61, "HSE06-D3(BJ)": -0.68, "ωB97M-V": -0.55, "spread": "0.24 eV (48%)"}, "desorption_barrier_of_the_by_product_eV": {"r²SCAN+rVV10": 0.42, "rev-vdW-DF2": 0.35, "optB88-vdW": 0.46, "HSE06-D3(BJ)": 0.46, "ωB97M-V": 0.45, "spread": "0.11 eV (26%)"}, "vibrations": "calculated and from the clean face and estimated", "log10_prefactor_per_second_at_400_C": 13.2}, "log10_rate_of_the_fastest_reaction_per_site_per_second": {"r²SCAN+rVV10": [4.1, 4.0, 3.8], "rev-vdW-DF2": [4.1, 3.8, 3.3], "optB88-vdW": [4.1, 4.1, 4.0], "HSE06-D3(BJ)": [4.1, 4.1, 4.0], "ωB97M-V": [4.1, 4.0, 3.7], "spread": [0.0, 0.3, 0.7]}, "other_reactions": [{"equation": "O–[C₃H₉Si]* + MoO₂Br₂ → O–MoO₂Br* + [C₃H₉Si]Br, where the inhibitor's group is in square brackets", "doubts": ["Some of these results are doubtful; see the notes after them."], "r²SCAN+rVV10": {"reaction_energy_with_the_by_product_in_the_gas_eV": -0.33}, "notes_on_the_results": {"doubts": ["Other bonds changed too, or an inhibitor was pushed up, and the energies include that."]}}]}}, "comparison": {"about": "These are calculated steps on ideal slabs, and no forecast of whether or where a film grows, even where the methods agree. A rule that we built on such steps called 22 of 50 published cases of selective deposition rightly (44%), where always saying “no selectivity” gets 25. What follows comes from the same states as the rates above. The precursor's uptake is how often an empty site gains it for at least a second. Where the bound molecule stays that long, every collision is assumed to count, less any that a calculated saddle before that state turns back. Otherwise it's the collisions times the chance of its likeliest reaction that leaves its central atom there. It has a range where a product can fall back or carry that atom off, or where the whole molecule, if it ignored its neighbours, would fill most sites but leaves within a second, as the further step that uses that state up takes a second or no time. Where r²SCAN+rVV10 has a by-product leave within that second, its calculated exit is the further step, and gives no range. By our own criterion the inhibitor stays where a lone molecule takes the layer's form within 100 s at 100 Pa, and then can't return to the gas within a second. A form that loses an H to a metal, or an acidic one to a bare metallic nitride's N or a metal's adsorbed O (whose hop to the metal is assumed), stays instead unless it's over 0.2 eV uphill in free energy, with that H adsorbed or gone as H₂ at 0.1 Pa, and always where we lack the H's energy. The layer is then taken to be complete, unless heat removes one of its molecules, or takes one over the top of a scission on a metal (other than a β hydrogen's), within a second, which may only thin it, and the precursor then has no rate. Nor has it where a form that wouldn't last crosses such a top, or loses one of two fragments other than H, sooner than it returns to the gas. Otherwise, where no form stays the surface is taken to be clean, though a few molecules may still break there, and where only another form does, whose layer wasn't calculated, the precursor has no rate. A layer is full by our own cut-off on what a further molecule gains, and a missing molecule's site is as it was before the inhibitor came. Further bonds, cross-links and reactions of a molecule's leftover ligands are left out, and only a few sorts of loss were searched. A form that has given off a by-product is assumed not to return, though on a hydroxylated oxide it might, by taking a neighbouring OH's proton.", "the_inhibitor's_fate": {"TiN(100)": {"r²SCAN+rVV10": ["reacts too slowly to stay", "reacts too slowly to stay", "reacts too slowly to stay"], "rev-vdW-DF2": ["reacts too slowly to stay", "doesn't stay", "doesn't stay"], "optB88-vdW": ["reacts too slowly to stay", "reacts too slowly to stay", "doesn't stay"]}, "Al₂O₃": {"r²SCAN+rVV10": ["thins or decomposes", "thins or decomposes", "thins or decomposes"], "rev-vdW-DF2": ["thins or decomposes", "thins or decomposes", "thins or decomposes"], "optB88-vdW": ["thins or decomposes", "thins or decomposes", "thins or decomposes"], "HSE06-D3(BJ)": ["thins or decomposes", "thins or decomposes", "thins or decomposes"], "ωB97M-V": ["thins or decomposes", "thins or decomposes", "thins or decomposes"]}}, "log10_of_the_precursor's_uptake_on_TiN(100)_over_that_on_Al₂O₃": {"without the inhibitor": {"r²SCAN+rVV10": [0.0, 0.0, 0.0], "rev-vdW-DF2": [0.0, 0.1, 0.5], "optB88-vdW": [0.0, 0.0, 0.1], "spread": [0.0, 0.1, 0.5]}}, "at_400_C": {"the inhibitor": "By r²SCAN+rVV10, on TiN(100) the inhibitor reacts too slowly to stay, and on Al₂O₃ it thins or decomposes. On TiN(100) the inhibitor would react in about 10^3.9 s, so a longer dose or a slightly lower barrier would leave some of it. On Al₂O₃ heat removes a better-held molecule of the layer in about 10^-8 s (C₃H₉OSi* + H* → C₃H₁₀OSi, +1.6 eV). What that leaves can differ from the calculated gap.", "without the inhibitor": "By r²SCAN+rVV10, on TiN(100) the precursor binds by 4.9 eV and stays, and is assumed to be taken up at every collision, which is an upper limit, as any barrier on its way in is left out. On Al₂O₃ the precursor is taken up by reacting (O–H* + MoO₂Br₂ → O–MoO₂Br* + HBr), at about 10^4 s⁻¹. Its calculated uptake is within tenfold on the two by all 3 methods. It's over 1 s⁻¹ on both by all 3 methods."}}, "run_times": {"about": "Measured hours of all the calculations that this pair draws on, most of which other records share. A card is a GPU.", "programs": ["dft", "dft", "PET-MAD-S 1.6.0", "simple-dftd3 1.7"], "r²SCAN+rVV10": {"core_hours": 683.97}, "rev-vdW-DF2": {"core_hours": 62.14}, "optB88-vdW": {"core_hours": 67.07}, "HSE06-D3(BJ)": {"core_hours": 40.87, "card_hours": 0.12}, "ωB97M-V": {"core_hours": 60.87, "card_hours": 0.18}, "searches, and other runs": {"core_hours": 554.24, "card_hours": 0.28}}}